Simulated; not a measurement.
{"formula": "Ba2Ga6O11", "space_group": "Pnnm", "property": "point defect", "of": {"defect": "Mg on Ga's site", "site": ["Ga", "2a", 0, 0, 0]}, "method": {"name": "r²SCAN supercell at one k-point, searched from several starting structures in PBEsol, corrected for its size, and set against HSE06's band edges", "program": "VASP 6.6.1, with our DFT code for the band edges and the permittivity, and pydefect 0.10.1 for the correction", "known_error": "Twenty-four acceptors' levels were 0.26 eV from measured ones on average, and mostly too deep; formation energies were 0.5 eV off for Schottky and Frenkel pairs, nearly all in halides, and a like calculation of neutral oxygen vacancies was 0.8 eV off."}, "notes": ["Charges from +1 to −1 were calculated, in a supercell of 152 atoms whose images lie 10.2 Å apart. There, at one mean-value k-point, away from Γ, VASP relaxed eleven defect structures with PBEsol, and then, with r²SCAN, the best at each charge that the defect held. A relaxation stops, often at its first step in the second functional, once it is predicted to gain under 4 meV more in the first or 8 meV in the second, and that gain is counted. One that runs out of steps may have up to 50 meV left. The size correction (after Kumagai and Oba) uses a static permittivity of 11.5 to 13.1 by axis. Of three sites it is on the one that is lowest at a charge of −1, by 0.37 and 0.70 eV in PBEsol. Its other charges were started only there, and on another site its levels may differ. Of the five sites that Ga has, only three were calculated.", "Only the nearest neighbours are listed, so longer bonds may be left out.", "The remaining notes are on the crystal's structure and ground state.", "The gap in r²SCAN is typically 20 to 30% too narrow, by our tests."], "caution": "Some of these results are doubtful; see the notes after them.", "structure": {"cell": {"a": 5.096, "b": 22.998, "c": 8.805}, "sites": [["Ba", "4g", 0.0335, 0.155, 0], ["Ba", "4g", 0.3936, 0.6402, 0], ["Ga", "2a", 0, 0, 0], ["Ga", "2c", 0, 0.5, 0], ["Ga", "4e", 0, 0, 0.3328], ["Ga", "8h", 0.0103, 0.4272, 0.3207], ["Ga", "8h", 0.1137, 0.2868, 0.2058], ["O", "4g", 0.0605, 0.2989, 0], ["O", "4g", 0.3275, 0.0546, 0], ["O", "4g", 0.3279, 0.456, 0], ["O", "8h", 0.0063, 0.6529, 0.3208], ["O", "8h", 0.0278, 0.7835, 0.2632], ["O", "8h", 0.1442, 0.951, 0.1633], ["O", "8h", 0.1777, 0.548, 0.1576]], "relaxed_in": "r²SCAN", "starting_structure": "a calculated one from the Materials Project"}, "values": {"stable_charges": null, "transition_levels": null, "formation_energy_with_fermi_level_at_valence_band_top_eV": null, "formation_energy_with_fermi_level_in_mid_gap_eV": null}, "ground_state": {"method": "r²SCAN", "program": "our DFT code", "energy_above_hull_meV_per_atom": 0, "magnetic_order": "none"}, "notes_on_the_results": {"notes": ["The band edges are HSE06's, by our DFT code, 4.5 eV apart. Aligned by the mean electrostatic potential, HSE06's valence-band top lies 0.76 eV below r²SCAN's, and its conduction-band bottom 0.34 eV above r²SCAN's, whose gap is 3.44 eV with the supercell's settings. Unless it is said below, a deep level stays put while those edges move, so its depth changes by that edge's shift.", "The defect's levels aren't settled, since at a charge of +1 and 0 a run didn't finish or didn't settle.", "The study goes on without counting those runs of the defect, so none of the numbers below is settled. That leaves no calculated state at a charge of +1, though one there may be stable. It may lie far lower, so any formation energy below may be far too high, and any charge beyond those that were calculated is a guess. As the Fermi level rises through the gap, the defect's charge goes from 0 to −1. (0/−1) lies 1.42 eV above the valence-band top and 3.12 eV below the conduction-band bottom: its hole traps itself on a pair of O that were 2.68 Å apart. That comes from the closed shell's own orbital, counted from the band edge, which avoids the self-interaction that spreads such a carrier. This level moves with that edge, so HSE06's shift is no part of its depth.", "At a charge of −1, it has 6 O at 2.06 to 2.13 Å, where Ga had 6 O at 1.97 to 2.09 Å. At a charge of 0 the defect has the trapped hole. It is shared by two O, which close from 2.68 to 2.40 Å and hold 44% of its orbital each.", "Formation energy, not settled: 0.30 eV with the Fermi level in mid-gap (1.15 eV at the valence-band top and −1.97 eV at the conduction-band bottom), under the conditions of growth that favour the defect most, with chemical potentials, counted from the elements at 0 K, of −5.01 eV for Mg and −3.67 eV for Ga, in equilibrium with O₂ gas at 1000 K and 1 bar, solid BaGa₂O₄ (structure by analogy) and solid MgGa₂O₄ from OQMD. Where the energy is below zero, the defect would form until it had moved the Fermi level.", "At a charge of 0 the defect can capture an electron from the conduction-band bottom, which frees 3.12 eV. Its luminescence isn't settled, since its levels aren't, so these numbers are only for information. The atoms then move, by 3.4 amu^½ Å in mass-weighted distance, and give 1.20 eV to phonons, so the emission peaks at 1.91 eV. Of that relaxation, 0.20 eV is the correction for the cell's size, mostly for the ions' polarisation beyond it. The motion and its forces are only those within the cell. By the forces that set off that motion, the phonons' mean energy is 58 meV, and so the Huang–Rhys factor is 21. That makes the band 0.62 eV wide at half its height in the cold, and 0.69 eV at 300 K. The two states' parabolas cross 0.76 eV up, which is the classical barrier to capture without light. Any error in HSE06's gap passes into these energies.", "At a charge of +1 and 0 at least one starting structure didn't settle, or rearranged the whole cell, and is left out."]}, "run_times": {"this_property": ["Our DFT code, r²SCAN single point (76 atoms, 15 k-points): 15 s on 16 vCPUs (AMD EPYC).", "Our DFT code, HSE06 single point with band energies (76 atoms, 6 k-points, bands at 1 k-point): 6.0 min on 32 vCPUs (Intel Xeon).", "Our DFT code, r²SCAN single point with band energies (76 atoms, 24 k-points, bands at 4 k-points): 31 s on 16 vCPUs (AMD EPYC).", "Our DFT code, r²SCAN DFPT Γ-point phonons, permittivity and Born charges with their ground state (76 atoms, 15 k-points, further k-points of its own for the field's response): 10 min on 16 vCPUs (AMD EPYC).", "pydefect, finite-size charge corrections, 15 runs: 2 to 5 s each on 4 vCPUs, summing to 53 s.", "Its runs, timed or not, include those on the perfect crystal, and any on an element, but not those behind its hull of competing phases."]}}